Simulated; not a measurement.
{"formula": "Cs4AuCl3", "space_group": "Cmmm", "property": "relaxed structure and formation energy", "method": {"name": "r²SCAN+rVV10", "program": "our DFT code"}, "notes": ["A learned potential took the relaxation's first steps, and DFT finished it. No distortion of lower symmetry was looked for, except any that an order of spins or orbitals brings, so the crystal may be unstable against one.", "The values with spin–orbit coupling rest on a further run, with no atom moved. All the others leave it out. In our tests on six compounds, our DFT code and VASP differed by 0.01 eV per atom on average in the coupling's effect on the formation energy.", "The hull is built from a list of measured and predicted phases of these elements, in the same method. Most of those were relaxed by a learned potential and then loosely by DFT, which in a few left the potential's cell as it was.", "In our tests the cohesive energies of 22 transition metals missed by 0.4 eV per atom on average, and a compound carries its elements' errors in proportion.", "A label such as Cs1 counts that element's sites, in the structure's order.", "The formation energy is relative to bcc Cs, fcc Au and Cl₂ molecules.", "Our list of phases has no other structure of this formula, so none was compared.", "In our tests on compounds of Rh, Ir, Pd, Pt or Au with oxygen or a halogen, the gap in r²SCAN+rVV10 was typically 30 to 50% narrower than HSE06's, which may itself be too wide."], "values": {"formation_energy_eV_per_atom": -1.776, "energy_above_hull_meV_per_atom": 60, "cohesive_energy_eV_per_atom": 3.13, "band_gap_eV": 3.66, "gap_is_direct": false, "least_direct_gap_eV": 3.78, "density_g_per_cm3": 4.08, "volume_Å3_per_atom": 42.44, "magnetic_order": "none", "formation_energy_with_spin_orbit_eV_per_atom": -1.76, "band_gap_with_spin_orbit_eV": 3.6, "least_direct_gap_with_spin_orbit_eV": 3.7, "dimensions_of_bonding": 3, "is_polar": false, "nearest_neighbours_Å": {"Cs–Cl": 3.44, "Cs–Au": 3.53}, "neighbours": {"Cs1": "4 Cl (2 at 3.44 and 2 at 3.49 Å) and 2 Au at 3.54 Å [CsCl₄, with angles of 91 and 178°]", "Cs2": "5 Cl (1 at 3.44 and 4 at 3.49 Å) and 1 Au at 3.53 Å", "Au": "6 Cs (2 at 3.53 and 4 at 3.54 Å) [octahedron]", "Cl1": "6 Cs at 3.44 Å", "Cl2": "6 Cs at 3.49 Å"}, "lowest_mixture_of_other_formulas": [{"formula": "CsCl", "space_group": "Pm-3m", "share_of_atoms": 0.75, "formation_energy_eV_per_atom": -2.341, "structure_is_from": "the Materials Project"}, {"formula": "CsAu", "space_group": "Cmcm", "share_of_atoms": 0.25, "formation_energy_eV_per_atom": -0.321, "structure_is_from": "Alexandria"}], "energy_above_that_mixture_meV_per_atom": 60}, "structure": {"cell": {"a": 9.898, "b": 13.951, "c": 4.917}, "sites": [["Cs", "4g", 0.2427, 0, 0], ["Cs", "4j", 0, 0.2468, 0.5], ["Au", "2c", 0.5, 0, 0.5], ["Cl", "2d", 0, 0, 0.5], ["Cl", "4e", 0.25, 0.25, 0]], "relaxed_in": "r²SCAN+rVV10", "before_relaxation": {"source": "a calculated one from the Alexandria database", "space_group": "Cmmm", "cell": {"a": 10.183, "b": 14.317, "c": 5.043}, "sites": [["Cs", "4g", 0.2413, 0, 0], ["Cs", "4j", 0, 0.2461, 0.5], ["Au", "2c", 0.5, 0, 0.5], ["Cl", "2d", 0, 0, 0.5], ["Cl", "4e", 0.25, 0.25, 0]]}}, "notes_on_the_results": {"notes": ["The CsAu in the mixture lies 4 meV per atom below a measured form, which is in space group Pm-3m (COD 1517937).", "The relaxed crystal is itself among the listed phases, one from Alexandria.", "No moments survive from a start with parallel spins.", "The band gap is indirect, from the zone-boundary point k = (0.5, 0.5, 0.5) to the zone-boundary point k = (0.5, 0.5, 0). The least direct gap lies at the zone-boundary point k = (0.5, 0.5, 0.5). Here k is in the reciprocal axes of the conventional cell."], "on_the_method": {"known_error": "On compounds with a large volume per atom in our tests, it missed measured formation enthalpies by 0.06 eV per atom and volumes by 1.7% on average. Its competing phases and elements may have used any of our builds. Put on one zero, their energies agreed within 0.13 meV per atom in nine of ten, but about one magnetic run in fifty ended in another state."}}, "run_times": {"relaxation_and_ground_state": ["The learned potential PET-MAD, first guess at the structure, which DFT may not use (8 atoms): 12 s on 4 vCPUs (AMD EPYC).", "Our DFT code, r²SCAN+rVV10 single point, 2 runs (8 atoms): 5 s (16 k-points) and 8 s (32 k-points, spin-polarised) on 4 vCPUs (AMD EPYC 9R45).", "Our DFT code, r²SCAN+rVV10 relaxation, 2 runs (8 atoms): 8 s (120 k-points, 2 steps) and 17 s (32 k-points, 6 steps) on 4 vCPUs (Intel Xeon 6975P-C).", "Our DFT code, r²SCAN+rVV10 single point with band energies, 2 runs (8 atoms, 32 k-points): 12 s (bands at 47 k-points) and 21 s (bands at 31 k-points) on 4 vCPUs (Intel Xeon).", "Our DFT code, r²SCAN+rVV10+SOC single point with band energies (8 atoms, 16 k-points, bands at 10 k-points): 19 s on 4 vCPUs (Intel Xeon 6975P-C).", "Together these used 6.8 vCPU-minutes."]}}